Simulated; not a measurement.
{"material": "amorphous Ba₀.₈Ga₀.₂O₀.₉₄N₀.₁ on GaN", "family": "amorphous insulators on GaN and silicon carbide", "design": {"channel": "GaN", "host": "Ba", "guest": "Ga", "share": 0.2, "nitrogen": 0.1}, "what": "one cell of amorphous Ba₀.₈Ga₀.₂O₀.₉₄N₀.₁", "formula": "Ba37Ga9N5O43", "method": "Quenched from the melt with the learned potential PET-MAD, which also gave the vibrations, and relaxed with its cell in r²SCAN (our DFT code). The gap with vibrations is from one snapshot, so its difference from the gap at rest is noisy. A gap is at Γ. It passes over one filled level for every 20 anions, and up to as many empty ones that are spread over fewer than ten atoms. The optical permittivity is from r²SCAN in VASP.", "check_against_measurements": {"summary": "Barriers for holes were compared with 18 photoemission values from three groups, mostly of simple oxides on GaN. A change of insulator within one group's values was 0.63 eV off, against 1.03 eV for predicting no change, but among the metal oxides alone it was hardly better than predicting no change. Barriers for electrons failed the same check (1.6 eV off, no better than no change), and oxynitrides, the interface's own dipole and the other properties are unchecked.", "properties": {"barrier for holes": {"bar": "missed, with an error in a change of 0.63 eV, where 0.5 was allowed and predicting no change gives 1.03", "least_change_taken_as_resolved": "0.65 eV"}}, "failed": {"barrier for electrons": "an error in a change of 1.63 eV, against a bar of 0.50 and 1.60 for predicting no change"}}, "known_limit": "Against 12 measured cases on GaN and SiC, ten of this method's conduction edges were within about 0.8 eV, as often high as low. MgO's was about 3 eV too low, and that of an oxide of Al and Ti 1.5 eV too high. So a change in the barrier for electrons between insulators was no better than predicting none.", "caveats": ["By our own rule, a cell is partly crystallised if its cations' strongest Bragg peak is over half a perfect crystal's. Glassy ones have 0.15 to 0.4 of it, and some lie between.", "The hybrid's gaps of these glasses can miss those of real films by about 2 eV either way. Silica's is 9.9 eV against a measured 8.9 (Afanas'ev and Stesmans, 2000), and MgO's barriers on GaN are 2.3 eV for holes and 0.1 for electrons, against a measured 1.2 and 2.8 (Supardan and colleagues, 2019)."], "quench_ps": 13.8, "partly_crystallised": false, "gap_ev": {"r2scan": 1.913, "hse06": 2.622, "dielectric_dependent_pbe0": 3.436, "dielectric_dependent_pbe0_with_vibrations": 3.208}, "cations": {"Ba": {"anions_around": 5.162, "median_bond_angstrom": 2.712}, "Ga": {"anions_around": 3.667, "median_bond_angstrom": 1.867}}, "largest_force_left_ev_angstrom": 0.155, "structure_from_learned_potential": {"lattice_angstrom": [[12.895, 0.0, 0.0], [0.0, 12.895, 0.0], [0.0, 0.0, 12.895]], "sites_fractional": [["Ba", 0.4597, 0.9869, 0.1165], ["O", 0.0733, 0.3025, 0.38], ["Ba", 0.392, 0.6245, 0.9961], ["Ba", 0.5518, 0.4168, 0.0586], ["O", 0.497, 0.266, 0.699], ["Ba", 0.1321, 0.6526, 0.8381], ["Ba", 0.118, 0.9371, 0.6181], ["O", 0.0847, 0.5646, 0.2611], ["Ga", 0.7566, 0.9617, 0.2274], ["Ba", 0.5439, 0.4472, 0.7958], ["Ga", 0.5982, 0.8661, 0.5589], ["O", 0.1073, 0.6852, 0.025], ["O", 0.0963, 0.4509, 0.808], ["Ba", 0.33, 0.1152, 0.5027], ["O", 0.3753, 0.4507, 0.8886], ["Ba", 0.6135, 0.8828, 0.8467], ["O", 0.8023, 0.6208, 0.7707], ["Ba", 0.988, 0.4895, 0.3993], ["O", 0.0977, 0.3046, 0.1342], ["N", 0.9101, 0.9879, 0.5805], ["O", 0.1876, 0.474, 0.4911], ["Ba", 0.4608, 0.3574, 0.5228], ["O", 0.8407, 0.282, 0.7484], ["Ba", 0.4462, 0.6628, 0.4891], ["Ba", 0.7519, 0.2098, 0.308], ["Ba", 0.2712, 0.4919, 0.2864], ["O", 0.6759, 0.0601, 0.8175], ["Ba", 0.7999, 0.7181, 0.3529], ["N", 0.8643, 0.8757, 0.2038], ["O", 0.6492, 0.6085, 0.3996], ["Ga", 0.791, 0.4593, 0.2135], ["Ba", 0.8858, 0.7667, 0.6558], ["O", 0.4612, 0.4876, 0.3636], ["O", 0.5143, 0.523, 0.6158], ["Ba", 0.7699, 0.5967, 0.9598], ["Ga", 0.784, 0.9651, 0.5169], ["N", 0.661, 0.4117, 0.2405], ["N", 0.2026, 0.2538, 0.5907], ["Ba", 0.2302, 0.8582, 0.0184], ["Ba", 0.0383, 0.7529, 0.1952], ["O", 0.9578, 0.151, 0.2583], ["Ga", 0.8095, 0.3105, 0.8908], ["Ba", 0.6533, 0.1469, 0.9925], ["O", 0.5628, 0.7911, 0.6737], ["O", 0.5823, 0.5833, 0.9597], ["Ba", 0.4194, 0.1365, 0.8327], ["O", 0.0707, 0.7646, 0.6875], ["O", 0.5749, 0.2221, 0.4251], ["Ba", 0.4573, 0.2628, 0.2586], ["O", 0.8633, 0.1885, 0.9543], ["O", 0.3792, 0.0694, 0.2929], ["O", 0.4969, 0.8599, 0.4604], ["Ba", 0.0284, 0.5025, 0.0843], ["O", 0.3706, 0.4462, 0.1323], ["O", 0.3032, 0.7344, 0.8606], ["O", 0.8881, 0.4265, 0.9261], ["O", 0.0623, 0.1226, 0.7331], ["Ba", 0.9205, 0.4706, 0.7242], ["O", 0.7323, 0.8209, 0.5147], ["Ba", 0.1944, 0.1289, 0.2528], ["O", 0.4551, 0.2079, 0.0509], ["N", 0.6605, 0.054, 0.1813], ["Ga", 0.5948, 0.5023, 0.3294], ["O", 0.6727, 0.3331, 0.9188], ["Ba", 0.8747, 0.0773, 0.7761], ["Ba", 0.9854, 0.9657, 0.3607], ["O", 0.4596, 0.9581, 0.9155], ["Ba", 0.6827, 0.6205, 0.6066], ["Ba", 0.048, 0.2785, 0.891], ["O", 0.2904, 0.7714, 0.5438], ["Ba", 0.6595, 0.1844, 0.6569], ["O", 0.7736, 0.0126, 0.3786], ["Ba", 0.2885, 0.8714, 0.3464], ["Ba", 0.1302, 0.6754, 0.5148], ["Ga", 0.0106, 0.2826, 0.2457], ["O", 0.2841, 0.0479, 0.6931], ["Ba", 0.5627, 0.0274, 0.3787], ["Ga", 0.1951, 0.3326, 0.4679], ["O", 0.3464, 0.8257, 0.1595], ["O", 0.0997, 0.8076, 0.378], ["O", 0.2394, 0.2374, 0.8289], ["O", 0.1178, 0.9742, 0.148], ["Ba", 0.9517, 0.0451, 0.0901], ["O", 0.8926, 0.3681, 0.2553], ["O", 0.8947, 0.6235, 0.5197], ["O", 0.3026, 0.2949, 0.3788], ["Ba", 0.2635, 0.4148, 0.7237], ["Ba", 0.3619, 0.8403, 0.716], ["Ba", 0.0171, 0.1749, 0.5324], ["O", 0.8473, 0.5768, 0.1703], ["Ga", 0.1979, 0.1659, 0.7107], ["O", 0.6487, 0.0023, 0.5709], ["O", 0.1573, 0.0523, 0.4397], ["Ba", 0.2944, 0.3214, 0.0132]]}, "structure_after_r2scan": {"lattice_angstrom": [[13.137, 1.371, 0.123], [1.371, 12.399, 0.674], [0.123, 0.674, 12.565]], "sites_fractional": [["Ba", 0.4859, 0.8673, 0.0699], ["O", 0.1203, 0.3355, 0.3597], ["Ba", 0.3448, 0.6141, 0.0137], ["Ba", 0.5712, 0.3692, 0.1053], ["O", 0.4621, 0.2841, 0.6889], ["Ba", 0.1336, 0.6326, 0.8569], ["Ba", 0.143, 0.8824, 0.6633], ["O", 0.1436, 0.5719, 0.106], ["Ga", 0.7233, 0.0614, 0.2892], ["Ba", 0.4999, 0.4358, 0.819], ["Ga", 0.6301, 0.9188, 0.5145], ["O", 0.0354, 0.8325, 0.9333], ["O", 0.0712, 0.4275, 0.8631], ["Ba", 0.3183, 0.0197, 0.516], ["O", 0.31, 0.4661, 0.8753], ["Ba", 0.6755, 0.8667, 0.7705], ["O", 0.7767, 0.6536, 0.7675], ["Ba", 0.0155, 0.5321, 0.4116], ["O", 0.0746, 0.2856, 0.1352], ["N", 0.9256, 0.9643, 0.6189], ["O", 0.2437, 0.4371, 0.4889], ["Ba", 0.4661, 0.451, 0.5284], ["O", 0.8373, 0.2883, 0.7643], ["Ba", 0.4633, 0.7999, 0.4146], ["Ba", 0.7613, 0.2977, 0.3592], ["Ba", 0.2668, 0.4511, 0.2621], ["O", 0.7108, 0.0338, 0.84], ["Ba", 0.7855, 0.7772, 0.3132], ["N", 0.8074, 0.9567, 0.2152], ["O", 0.6362, 0.6726, 0.3629], ["Ga", 0.7947, 0.5322, 0.211], ["Ba", 0.9118, 0.7341, 0.6363], ["O", 0.4417, 0.5925, 0.3239], ["O", 0.5149, 0.567, 0.6527], ["Ba", 0.6984, 0.6017, 0.9553], ["Ga", 0.8015, 0.9954, 0.549], ["N", 0.6715, 0.489, 0.2154], ["N", 0.1805, 0.2205, 0.5985], ["Ba", 0.2029, 0.9153, 0.9332], ["Ba", 0.0136, 0.7685, 0.1239], ["O", 0.9675, 0.1942, 0.3295], ["Ga", 0.7918, 0.2937, 0.9072], ["Ba", 0.6768, 0.0836, 0.0226], ["O", 0.5666, 0.8219, 0.5934], ["O", 0.5307, 0.5555, 0.9639], ["Ba", 0.4448, 0.0831, 0.8265], ["O", 0.1044, 0.6803, 0.6568], ["O", 0.6341, 0.3293, 0.5044], ["Ba", 0.4511, 0.124, 0.2255], ["O", 0.8717, 0.1616, 0.9716], ["O", 0.3487, 0.9521, 0.2846], ["O", 0.5558, 0.982, 0.3964], ["Ba", 0.9929, 0.4823, 0.0475], ["O", 0.3831, 0.3465, 0.1426], ["O", 0.265, 0.7482, 0.8448], ["O", 0.8318, 0.416, 0.9525], ["O", 0.0839, 0.0787, 0.7714], ["Ba", 0.9039, 0.4652, 0.7439], ["O", 0.772, 0.8567, 0.5003], ["Ba", 0.1835, 0.0994, 0.278], ["O", 0.4757, 0.072, 0.0304], ["N", 0.6337, 0.1912, 0.2456], ["Ga", 0.5779, 0.579, 0.2944], ["O", 0.6535, 0.2881, 0.9212], ["Ba", 0.913, 0.0051, 0.8307], ["Ba", 0.9906, 0.9284, 0.3889], ["O", 0.5211, 0.8639, 0.8769], ["Ba", 0.6829, 0.618, 0.5816], ["Ba", 0.0424, 0.2329, 0.9053], ["O", 0.3117, 0.7993, 0.5454], ["Ba", 0.6743, 0.2119, 0.7065], ["O", 0.7872, 0.0834, 0.4193], ["Ba", 0.2484, 0.8089, 0.2536], ["Ba", 0.2161, 0.6538, 0.5053], ["Ga", 0.0186, 0.3113, 0.2704], ["O", 0.3041, 0.9927, 0.7225], ["Ba", 0.5361, 0.1837, 0.4663], ["Ga", 0.2252, 0.2926, 0.474], ["O", 0.3212, 0.8045, 0.0778], ["O", 0.0627, 0.7231, 0.365], ["O", 0.2449, 0.1912, 0.8431], ["O", 0.091, 0.9527, 0.1936], ["Ba", 0.9292, 0.1018, 0.1565], ["O", 0.9124, 0.4388, 0.2675], ["O", 0.8837, 0.5664, 0.5462], ["O", 0.3336, 0.2141, 0.3971], ["Ba", 0.2483, 0.3757, 0.7117], ["Ba", 0.4254, 0.7618, 0.7343], ["Ba", 0.0055, 0.1599, 0.5483], ["O", 0.8384, 0.6466, 0.1418], ["Ga", 0.2058, 0.1245, 0.7263], ["O", 0.658, 0.0279, 0.5981], ["O", 0.1336, 0.0128, 0.4654], ["Ba", 0.2644, 0.3214, 0.0003]]}, "run_times": ["r²SCAN and HSE06 on the channel's crystal in our DFT code (4 atoms): 11 s on 16 vCPUs (Intel Xeon).", "melt, quench and vibrations of the glass with PET-MAD, 6 runs (94 atoms): 1,491 to 1,587 s each on 4 vCPUs (AMD EPYC).", "r²SCAN relaxation of the glass in our DFT code, 6 runs (94 atoms): 520 to 1,796 s each on 16 vCPUs (Intel Xeon).", "levels of the glass in our DFT code, once with HSE06 and twice with dielectric-dependent PBE0, 6 runs (94 atoms): 467 to 1,024 s each on 16 vCPUs (Intel Xeon).", "melt and quench of the insulator on the channel with PET-MAD, 10 runs (279 atoms): 1,091 to 1,569 s each on 16 vCPUs (AMD EPYC).", "r²SCAN relaxation of the stack in our DFT code, 10 runs (369 atoms): 704 to 2,047 s each on 16 vCPUs (AMD EPYC, Intel Xeon)."]}